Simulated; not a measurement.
{"formula": "AgPtSbS3", "space_group": "P2_12_12_1", "property": "elastic stiffness", "method": {"name": "r²SCAN, from the stresses under strains of about 1% with the atoms relaxed, at 0 K", "program": "dft", "known_error": "In our tests of r²SCAN on semiconductors and insulators without moments, the bulk modulus was typically 6% from the measured one (167 crystals), and the shear modulus 4%, mostly too high (57)."}, "notes": ["The constants are the independent ones, in Voigt's notation, with x along a and y in the plane of a and b.", "The first three moduli are a polycrystal's, as Hill's means of Reuss's and Voigt's bounds, and they give the sound speeds and the Debye temperature. The hydrostatic bulk modulus is a single crystal's, in the limit of zero pressure. The minimum conductivity is Cahill's estimate of what vibrations alone would carry in the same solid fully disordered, at high temperature, and isn't the crystal's.", "An elastically stable crystal can still have unstable vibrations.", "The values leave out spin–orbit coupling.", "The remaining notes are on the crystal's structure and ground state.", "r²SCAN puts Cu's and Ag's filled d levels too high, so such a compound's gap is typically 0.6 to 1.1 eV too narrow, and can close."], "caution": "Some of these results are doubtful; see the notes after them.", "structure": {"cell": {"a": 4.981, "b": 7.974, "c": 13.406}, "sites": [["Ag", "4a", 0.0443, 0.1394, 0.4407], ["Pt", "4a", 0.0153, 0.6112, 0.7458], ["Sb", "4a", 0.0199, 0.1511, 0.1297], ["S", "4a", 0.1854, 0.126, 0.9127], ["S", "4a", 0.2239, 0.356, 0.7121], ["S", "4a", 0.2159, 0.5941, 0.9019]], "relaxed_in": "r²SCAN", "starting_structure": "a calculated one from the Open Quantum Materials Database"}, "values": {"bulk_modulus_GPa": 29.9, "shear_modulus_GPa": 11.3, "young_modulus_GPa": 30.1, "poisson_ratio": 0.33, "elastically_stable": true, "elastic_constants_GPa": {"C11": 24.5, "C12": 23.5, "C13": 22.2, "C22": 87.3, "C23": 31.2, "C33": 53.3, "C44": 7.4, "C55": 10.6, "C66": 16.0}, "density_g_per_cm3": 6.5, "hydrostatic_bulk_modulus_GPa": 24.3, "bulk_modulus_bounds_GPa": [24.3, 35.4], "shear_modulus_bounds_GPa": [9.9, 12.7], "universal_anisotropy_index": 1.9, "bulk_over_shear_modulus": 2.65, "young_moduli_along_x_y_z_GPa": [13.7, 61.8, 31.7], "linear_compressibilities_along_x_y_z_per_TPa": [38.1, 0.21, 2.77], "longitudinal_sound_speed_km_per_s": 2.63, "transverse_sound_speed_km_per_s": 1.32, "mean_sound_speed_km_per_s": 1.48, "debye_temperature_K": 157, "minimum_lattice_thermal_conductivity_W_per_m_K": 0.37}, "ground_state": {"method": "r²SCAN", "program": "dft", "energy_above_hull_meV_per_atom": 11, "magnetic_order": "none"}, "notes_on_the_results": {"notes": ["The crystal is so anisotropic that its polycrystal's bulk modulus, and what follows from that, is only a rough guide."]}, "run_times": {"this_property": ["r²SCAN relaxation in a fixed cell for the elastic constants, 7 runs (24 atoms, 36 k-points): from 28 s (4 steps) to 86 s (6 steps) on 16 vCPUs, summing to 7.5 min."]}}